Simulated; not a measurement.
{"formula": "MoO3", "space_group": "Cmcm", "property": "surface energy and band edges", "of": {"face": "(0 1 0)", "termination": "2 O, with Mo at 1.08 Å beneath it as cut"}, "method": {"name": "r²SCAN on a slab, with HSE06 for the band edges that are marked so", "program": "dft", "known_error": "In our tests on ten faces, ionisation energies were on average 0.4 eV off in HSE06 and 0.8 in r²SCAN, and up to 1.1 and 1.7 too low (MgO), and seven faces' affinities 0.3 and 0.4 eV off on average, and up to 0.9 and 1.2; the surface energy is untested."}, "notes": ["The cut isn't flat, but goes round some atoms.", "The cut breaks 9.8 Mo–O (2.26 Å) bonds per nm², for the two new faces together.", "The slab is bare and stoichiometric. A learned potential (PET-OMat) chose its cut and starting positions, from which r²SCAN relaxed it, with its middle held. A reconstruction may have been missed.", "The remaining notes are on the crystal's structure and ground state.", "A crystal with this formula and space group has been made, but this one began from another, predicted structure, and needn't have the same arrangement of atoms.", "The gap in r²SCAN is typically 20 to 30% too narrow, by our tests."], "caution": "The crystal's structure or ground state is in some doubt; see the notes after the results.", "structure": {"cell": {"a": 5.577, "b": 5.627, "c": 7.285}, "sites": [["Mo", "4c", 0, 0.0843, 0.25], ["O", "4a", 0, 0, 0], ["O", "8g", 0.2414, 0.2761, 0.25]], "relaxed_in": "r²SCAN", "starting_structure": "a guess, made by putting other elements into another crystal's structure, and relaxing or resizing it with learned potentials", "slab": {"atoms": 48, "thickness_A": 16.9, "surface_cell": {"a": 5.58, "b": 7.29, "gamma": 90.0}}}, "values": {"surface_energy_J_per_m2": 0.39, "ionisation_energy_eV": 8.29, "electron_affinity_eV": 6.43, "ionisation_energy_hse06_eV": 9.04, "electron_affinity_hse06_eV": 6.28, "gap_at_face_eV": 1.87, "tensile_surface_stress_averaged_over_directions_N_per_m": 1.6, "outer_atoms_move_out_from_slab_middle_A": {"O": 0.06}}, "measured": ["Measured on MoO3 (Pnma): electron affinity 6.4 eV.", "Measured on MoO3 (Pnma): ionisation energy 9.5 eV."], "ground_state": {"method": "r²SCAN", "program": "dft", "energy_above_hull_meV_per_atom": 5, "magnetic_order": "none"}, "notes_on_the_results": {"notes": ["The remaining notes are on the crystal's structure and ground state.", "The crystal lies 5 meV per atom above another structure of this formula, one built by analogy with a form of WO₃, in space group P-1."]}, "run_times": {"this_property": ["The learned potential PET-OMat, first guess at the structure, which DFT may not use (8 atoms): 10 s on 4 vCPUs (AMD EPYC).", "The learned potential PET-OMat, screening and relaxations of candidate slabs, 3 runs (at most 128 atoms): from 98 s (1 face) to 6.3 min (12 faces) on 16 vCPUs (Intel Xeon), summing to 10 min.", "r²SCAN relaxation in a fixed cell, 6 runs (cell with vacuum): from 11 s (24 atoms, 15 k-points, 6 steps) to 45 s (80 atoms, 6 k-points, 9 steps) on 16 vCPUs (AMD EPYC), summing to 2.4 min.", "r²SCAN single point, 7 runs: from 6 s (8 atoms, 126 k-points) to 30 s (32 atoms, 12 k-points, cell with vacuum) on 4 vCPUs (AMD EPYC), summing to 2.0 min.", "r²SCAN single point, 5 runs (cell with vacuum): from 6 s (48 atoms, 4 k-points) to 24 s (80 atoms, 9 k-points) on 16 vCPUs (AMD EPYC), summing to 74 s.", "r²SCAN single point with band energies, 3 runs (cell with vacuum): from 25 s (40 atoms, 18 k-points, bands at 26 k-points) to 56 s (80 atoms, 9 k-points, bands at 20 k-points) on 16 vCPUs (AMD EPYC), summing to 1.9 min.", "r²SCAN single point with band energies, 2 runs (8 atoms, bands at 1 k-point): 2 s (72 k-points) and 2 s (64 k-points) on 4 vCPUs (AMD EPYC).", "HSE06 single point with band energies (8 atoms, 72 k-points, bands at 2 k-points): 8 s on 16 vCPUs (AMD EPYC).", "HSE06 single point, 3 runs (cell with vacuum): from 23 s (32 atoms, 6 k-points) to 57 s (48 atoms, 4 k-points) on 16 vCPUs (AMD EPYC), summing to 1.8 min.", "Together these used 4.8 vCPU-hours.", "These runs were for 3 cuts of its faces together."]}}